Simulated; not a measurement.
{"formula": "Ba2GeS3F2", "space_group": "Pnma", "property": "refractive index and optical absorption", "method": {"name": "r²SCAN by independent particles, moved to HSE06's gap, without excitons, local fields, phonons or spin–orbit coupling", "program": "dft", "known_error": "In our tests on 54 crystals with direct gaps over 1.2 eV, it missed the refractive index measured below the gap by 3% on average, while Abbe numbers were about a quarter too high, and absorption near the edge was often only half the measured."}, "notes": ["The onsets share the error of HSE06's gap. In our tests on 150 semiconductors to which it gave 1 to 4 eV, HSE06 missed the measured gap by 0.3 eV on average, and was up to about 1 eV too narrow in ionic ones.", "Coordinates of k are in the reciprocal axes of the conventional cell.", "The remaining notes are on the crystal's structure and ground state.", "The gap in r²SCAN is typically 20 to 30% too narrow, by our tests."], "values": {"refractive_index_at_long_wavelengths": 2.04, "electronic_permittivity": 4.15, "refractive_index_at_589_nm": 2.1, "refractive_index_at_589_nm_by_polarisation": {"along a": 2.13, "along b": 2.14, "along c": 2.04}, "birefringence_at_long_wavelengths": 0.094, "birefringence_at_589_nm": 0.105, "abbe_number": 22, "onset_of_direct_absorption_at_1_per_μm_eV": 4.03, "onset_above_band_gap_eV": 0.24, "onset_of_direct_absorption_at_10_per_μm_eV": 4.11, "direct_absorption_at_589_nm_per_μm": 0, "efficiency_of_an_ideal_solar_cell_0.5_μm_thick_by_direct_absorption_percent": 0.0}, "structure": {"cell": {"a": 6.12, "b": 18.855, "c": 6.389}, "sites": [["Ba", "8d", 0.2467, 0.0786, 0.0035], ["Ge", "4c", 0.3378, 0.25, 0.4035], ["S", "4c", 0.2163, 0.25, 0.0664], ["S", "8d", 0.2451, 0.1458, 0.5197], ["F", "8d", 0.0011, 0.0014, 0.7472]], "relaxed_in": "r²SCAN", "starting_structure": "a guess, made by putting other elements into another crystal's structure, and relaxing or resizing it with learned potentials"}, "ground_state": {"method": "r²SCAN", "program": "dft", "energy_above_hull_meV_per_atom": 0, "magnetic_order": "none"}, "notes_on_the_results": {"notes": ["Every transition is moved up by 0.73 eV, which makes the least direct gap 4.02 eV, as in HSE06. The band gap in HSE06 is 3.79 eV, and without phonons nothing is absorbed between the two.", "The transition across r²SCAN's least direct gap, at a point near k = (0.4, 0, 0.33), is weak: its Kane energy 2|p|²/m is 0.05 eV, as a mean over polarisations (0.00 along a, 0.14 along b and 0.00 along c). That is summed over the 2 transitions within about 0.03 eV of the lowest. The first transition at that point whose mean Kane energy is 1 eV or more lies 1.79 eV higher. But absorption is strong just above that gap, so the transition across the least direct gap doesn't describe the edge.", "The polarisations' onsets lie close together: their spread, from where one reaches 1 per μm to where all do, is 0.06 eV.", "Up to 11 eV, the mean ε₂, smoothed by 0.1 eV, has peaks of 2.0 at 4.8 eV, 8.8 at 7.0 eV, 7.7 at 7.7 eV and 5.6 at 8.6 eV."]}, "run_times": {"this_property": ["HSE06 single point with band energies (32 atoms, 9 k-points, bands at 9 k-points): 52 s on 16 vCPUs (AMD EPYC).", "r²SCAN single point with independent-particle optics (32 atoms, 32 k-points, 16-point k-mesh for the optics, 308 bands, k·p interpolation between the k-points): 4.0 min on 4 vCPUs (AMD EPYC).", "r²SCAN single point with independent-particle optics (32 atoms, 32 k-points, 1 k-point for the optics, 102 empty bands): 28 s on 16 vCPUs (AMD EPYC).", "Together these used 37 vCPU-minutes."]}}